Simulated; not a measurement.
{"formula": "BaSn3O4", "space_group": "P-62c", "property": "surface energy and band edges", "of": {"face": "(2 1 -3 0)", "terminations": ["Sn, with Sn at 0.41 Å, 2 O (out of Sn2O2) at 1.09 Å, BaO (out of BaSnO) at 1.56 Å, BaO at 2.40 Å, Sn at 2.52 Å, Sn at 2.93 Å, SnO2 (out of Sn2O2) at 3.61 Å and 2 O at 3.83 Å beneath it as cut", "Sn (out of Sn2O2), with Sn at 0.87 Å, 2 O at 1.32 Å, Sn (out of BaSnO) at 2.04 Å, 2 O at 2.29 Å, 2 Sn (out of Sn2O2) at 2.51 Å, Sn at 3.40 Å and BaO at 3.71 Å beneath it as cut"]}, "method": {"name": "r²SCAN on a slab, with HSE06 for the band edges that are marked so", "program": "dft", "known_error": "In our tests on ten faces, ionisation energies were on average 0.4 eV off in HSE06 and 0.8 in r²SCAN, and up to 1.1 and 1.7 too low (MgO), and seven faces' affinities 0.3 and 0.4 eV off on average, and up to 0.9 and 1.2; the surface energy is untested."}, "notes": ["The band edges are the crystal's own, and leave out the face's states in the gap, which either side may hold.", "The cut isn't flat, but goes round some atoms.", "The cut breaks 4.8 Ba–O (2.84 Å) and 2.4 Sn–O (2.14 Å) bonds per nm², for the two new faces together.", "The slab's two sides differ, so its energy and stress are their means, and any pair of numbers is in the order of the terminations.", "The slab is bare and stoichiometric. A learned potential (PET-OMat) chose its cut and starting positions, from which r²SCAN relaxed it, with its middle held. A reconstruction may have been missed.", "The values leave out spin–orbit coupling.", "The remaining notes are on the crystal's structure and ground state.", "The gap in r²SCAN is typically 20 to 30% too narrow, by our tests."], "values": {"mean_surface_energy_J_per_m2": 0.45, "ionisation_energy_eV": [4.86, 5.06], "electron_affinity_eV": [2.68, 2.88], "ionisation_energy_hse06_eV": [5.11, 5.25], "electron_affinity_hse06_eV": [2.54, 2.68], "empty_surface_states_below_conduction_bottom_eV": 0.22, "mean_tensile_surface_stress_averaged_over_directions_N_per_m": 0.2, "outer_atoms_move_out_from_slab_middle_A": [{"Sn": -0.06}, {"Sn": -0.34}]}, "structure": {"cell": {"a": 7.706, "c": 6.069}, "sites": [["Ba", "2c", "1/3", "2/3", 0.25], ["Sn", "6h", 0.3464, 0.162, 0.25], ["O", "2d", "2/3", "1/3", 0.25], ["O", "6g", 0.3832, 0, 0]], "relaxed_in": "r²SCAN", "starting_structure": "a calculated one, made by putting other elements into a structure from the Materials Project or the Crystallography Open Database and relaxing it with the learned potential PET-OMat", "slab": {"atoms": 112, "thickness_A": 17.7, "surface_cell": {"a": 6.07, "b": 20.39, "gamma": 90.0}}}, "ground_state": {"method": "r²SCAN", "program": "dft", "energy_above_hull_meV_per_atom": 33, "magnetic_order": "none"}, "notes_on_the_results": {"notes": ["Another cut of this face gives 0.44 J/m², as the mean of its two sides."]}, "run_times": {"this_property": ["The learned potential PET-OMat, first guess at the structure, which DFT may not use (16 atoms): 9 s on 4 vCPUs (Intel Xeon).", "The learned potential PET-OMat, screening and relaxations of candidate slabs, 3 runs (at most 128 atoms): from 1.7 min (1 face) to 4.4 min (12 faces) on 16 vCPUs, summing to 8.8 min.", "r²SCAN single point, 13 runs: from 12 s (16 atoms, 56 k-points) to 9.4 min (80 atoms, 4 k-points, cell with vacuum) on 4 vCPUs, summing to 32 min.", "r²SCAN single point, 8 runs (cell with vacuum): from 27 s (48 atoms, 8 k-points) to 1.7 min (112 atoms, 4 k-points) on 16 vCPUs (AMD EPYC), summing to 7.5 min.", "r²SCAN relaxation in a fixed cell, 3 runs (cell with vacuum): from 87 s (48 atoms, 9 k-points, 6 steps) to 6.8 min (80 atoms, 3 k-points, 8 steps) on 4 vCPUs (Intel Xeon), summing to 10 min.", "r²SCAN relaxation in a fixed cell, 6 runs (cell with vacuum): from 41 s (48 atoms, 6 k-points, 8 steps) to 2.9 min (112 atoms, 3 k-points, 6 steps) on 16 vCPUs (AMD EPYC), summing to 9.8 min.", "r²SCAN relaxation in a fixed cell (80 atoms, 3 k-points, cell with vacuum, 7 steps): 6 s on one H100 GPU.", "r²SCAN single point with band energies, 2 runs: 5 s (16 atoms, 36 k-points, bands at 1 k-point) and 4.5 min (48 atoms, 12 k-points, bands at 16 k-points, cell with vacuum) on 4 vCPUs.", "r²SCAN single point with band energies, 2 runs (112 atoms, 4 k-points, bands at 10 k-points, cell with vacuum): 3.3 to 3.6 min each on 16 vCPUs (AMD EPYC).", "HSE06 single point (16 atoms, 36 k-points): 22 s on 16 vCPUs (AMD EPYC).", "HSE06 single point (32 atoms, 4 k-points, cell with vacuum): 9.5 min on 16 vCPUs (AMD EPYC).", "r²SCAN single point with band energies, 2 runs (80 atoms, 8 k-points, bands at 14 k-points, cell with vacuum): 1.7 to 2.6 min each on 16 vCPUs (AMD EPYC).", "r²SCAN single point, 2 runs (48 atoms, 2 k-points, cell with vacuum): 30 to 36 s each on 4 vCPUs (AMD EPYC).", "HSE06 single point, 4 runs (2 k-points, cell with vacuum): from 39 s (48 atoms) to 2.6 min (80 atoms) on 16 vCPUs (AMD EPYC), summing to 6.2 min.", "Together these used 17 vCPU-hours and 6 s of an H100.", "These runs were for 5 cuts of its faces together."]}}